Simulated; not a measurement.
{"formula": "Ag2Ni2AsO6", "space_group": "C2/m", "property": "Bader charges", "method": {"name": "r²SCAN+U (U = 2.4 eV on Ni), with Bader's analysis of the density", "program": "our DFT code", "known_error": "In our tests on over 100 crystals, our DFT code's and VASP's mean charges of an element differed by 0.01 e in the median, and by about 0.3 e at most, in perchlorates, where our DFT code's match a calculation with all the electrons."}, "notes": ["A Bader charge is not an oxidation state: in a salt it's usually smaller, and in an alloy it also counts how the atoms share the space.", "Our own script averages the atoms' charges, and gives any maximum of the density on a bond between two like atoms of a non-metal or metalloid to those atoms.", "Electrons between the atoms, as in an electride, count as an atom's unless the density has a maximum there.", "The remaining notes are on the crystal's structure and ground state.", "r²SCAN+U can choose the wrong magnetic order, or give one to a crystal that really has none."], "caution": "The crystal's structure or ground state is in some doubt; see the notes after the results.", "structure": {"cell": {"a": 5.047, "b": 8.85, "c": 5.951, "beta": 90.41}, "sites": [["Ag", "4g", 0, 0.1592, 0], ["Ni", "4h", 0, 0.3362, 0.5], ["As", "2c", 0, 0, 0.5], ["O", "4i", 0.2995, 0, 0.6684], ["O", "8j", 0.1524, 0.1544, 0.3296]], "relaxed_in": "r²SCAN+U (U = 2.4 eV on Ni)", "starting_structure": "a calculated one from the Alexandria database"}, "values": {"mean_charges_e": {"Ag": 0.7, "Ni": 1.36, "As": 2.79, "O": -1.15}, "mean_basin_volumes_Å3": {"Ag": 19.7, "Ni": 8.5, "As": 5.9, "O": 11.7}}, "ground_state": {"method": "r²SCAN+U", "program": "our DFT code", "energy_above_hull_meV_per_atom": 30, "magnetic_order": "ferromagnetic", "kind_of_order_is_decided_in_this_method": false}, "notes_on_the_results": {"notes": ["The remaining notes are on the crystal's structure and ground state.", "The magnetic order is undecided, since the lowest states are too close to rank with confidence.", "The ground state's Fermi level lies about 0.6 eV below a gap of about 1.3 eV, with 1 hole between them for every 11 atoms.", "The crystal comes out as a metal with its U, which suits insulators: a U favours moments, and an order of charges or orbitals that would open a gap can be missed."]}, "run_times": {"this_property": ["Our DFT code, r²SCAN+U single point with Bader charges (11 atoms, 800 k-points, spin-polarised): 55 s on 16 vCPUs (AMD EPYC)."]}}